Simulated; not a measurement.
{"formula": "CaGa3Al", "space_group": "I4mm", "property": "relaxed structure and formation energy", "method": {"name": "r²SCAN", "program": "dft", "known_error": "On alloys and other crystals with few anions or none in our tests, it missed measured formation enthalpies by 0.05 eV per atom and volumes by 1.5% on average. Its competing phases and elements may have used any of our builds. Put on one zero, their energies agreed within 0.13 meV per atom in nine of ten, but about one magnetic run in fifty ended in another state."}, "notes": ["A learned potential took the relaxation's first steps, and DFT finished it. No distortion of lower symmetry was looked for, except any that an order of spins or orbitals brings, so the crystal may be unstable against one.", "The hull is built from a list of measured and predicted phases of these elements, in the same method. Most of those were relaxed by a learned potential and then loosely by DFT, which in a few left the potential's cell as it was.", "The states at the Fermi level are averaged over about 0.1 eV.", "A label such as Ga1 counts that element's sites, in the structure's order.", "The formation energy is relative to fcc Ca, α-Ga and fcc Al.", "Our list of phases has no other structure of this formula, so none was compared."], "values": {"formation_energy_eV_per_atom": -0.373, "energy_above_hull_meV_per_atom": 41, "cohesive_energy_eV_per_atom": 3.21, "band_gap_eV": 0.0, "states_at_fermi_level_per_eV_per_atom": 0.16, "unenhanced_sommerfeld_coefficient_mJ_per_K2_per_mol_of_atoms": 0.38, "density_g_per_cm3": 4.54, "volume_Å3_per_atom": 20.21, "magnetic_order": "none", "dimensions_of_bonding": 3, "is_polar": true, "nearest_neighbours_Å": {"Ga–Al": 2.48, "Ca–Ga": 3.28}, "neighbours": {"Ca": "12 Ga (4 at 3.28, 4 at 3.38 and 4 at 3.50 Å) and 4 Al at 3.35 Å", "Ga1": "1 Al at 2.48 Å, 4 Ga at 2.61 Å and 4 Ca at 3.28 Å", "Ga2": "2 Al at 2.60 Å, 6 Ga (2 at 2.61 and 4 at 3.08 Å) and 4 Ca (2 at 3.38 and 2 at 3.50 Å) [distorted cuboctahedron]", "Al": "5 Ga (1 at 2.48 and 4 at 2.60 Å) and 4 Ca at 3.35 Å"}, "lowest_mixture_of_other_formulas": [{"formula": "CaGa4", "space_group": "I4/mmm", "share_of_atoms": 0.5, "formation_energy_eV_per_atom": -0.422, "structure_is_from": "the Materials Project"}, {"formula": "CaGa2Al2", "space_group": "I4/mmm", "share_of_atoms": 0.5, "formation_energy_eV_per_atom": -0.405, "structure_is_from": "the Materials Project"}], "energy_above_that_mixture_meV_per_atom": 41}, "structure": {"cell": {"a": 4.35, "c": 10.681}, "sites": [["Ca", "2a", 0, 0, 0], ["Ga", "2a", 0, 0, 0.3924], ["Ga", "4b", 0, 0.5, 0.2572], ["Al", "2a", 0, 0, 0.6245]], "relaxed_in": "r²SCAN", "before_relaxation": {"source": "a calculated one from the Alexandria database", "space_group": "I4mm", "cell": {"a": 4.374, "c": 10.848}, "sites": [["Ca", "2a", 0, 0, 0], ["Ga", "2a", 0, 0, 0.3915], ["Ga", "4b", 0, 0.5, 0.2556], ["Al", "2a", 0, 0, 0.6228]]}}, "notes_on_the_results": {"notes": ["No moments survive from a start with parallel spins.", "Its electrons could fill whole bands, but these overlap the next by at least 0.88 eV."]}, "run_times": {"relaxation_and_ground_state": ["The learned potential PET-MAD, first guess at the structure, which DFT may not use (5 atoms): 13 s on 4 vCPUs (AMD EPYC).", "r²SCAN single point, 4 runs (5 atoms): from 6 s (400 k-points, light settings) to 11 s (864 k-points) on 4 vCPUs (AMD EPYC), summing to 38 s.", "r²SCAN relaxation, 2 runs (5 atoms, 6 steps): 12 s (400 k-points) and 18 s (864 k-points) on 4 vCPUs (AMD EPYC).", "r²SCAN single point with band energies (5 atoms, 512 k-points, bands at 199 k-points): 20 s on 4 vCPUs (AMD EPYC).", "Together these used 6.7 vCPU-minutes."]}}